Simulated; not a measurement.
{"formula": "Rb2KYF6", "space_group": "Fm-3m", "property": "Bader charges", "method": {"name": "r²SCAN, with Bader's analysis of the density", "program": "our DFT code", "known_error": "In our tests on over 100 crystals, our DFT code's and VASP's mean charges of an element differed by 0.01 e in the median, and by about 0.3 e at most, in perchlorates, where our DFT code's match a calculation with all the electrons."}, "notes": ["A Bader charge is not an oxidation state: in a salt it's usually smaller, and in an alloy it also counts how the atoms share the space.", "Our own script averages the atoms' charges, and gives any maximum of the density on a bond between two like atoms of a non-metal or metalloid to those atoms.", "The remaining notes are on the crystal's structure and ground state.", "The gap of a halide in r²SCAN is typically 25 to 35% too narrow, by our tests."], "caution": "The crystal's structure or ground state is in some doubt; see the notes after the results.", "structure": {"cell": {"a": 9.317}, "sites": [["Rb", "8c", 0.25, 0.25, 0.25], ["K", "4a", 0, 0, 0], ["Y", "4b", 0.5, 0.5, 0.5], ["F", "24e", 0.2685, 0, 0]], "relaxed_in": "r²SCAN", "starting_structure": "a calculated one from the Materials Cloud three-dimensional crystals database, as copied in the data set Massive Atomic Diversity"}, "values": {"mean_charges_e": {"Rb": 0.92, "K": 0.88, "Y": 2.35, "F": -0.85}, "mean_basin_volumes_Å3": {"Rb": 29.6, "K": 17.6, "Y": 12.0, "F": 18.8}}, "ground_state": {"method": "r²SCAN", "program": "our DFT code", "energy_above_hull_meV_per_atom": 37, "magnetic_order": "none"}, "notes_on_the_results": {"notes": ["The remaining notes are on the crystal's structure and ground state.", "Another structure of this formula, one from the Materials Project in space group P2_1/c, lies 31 meV per atom below the crystal."]}, "run_times": {"this_property": ["Our DFT code, r²SCAN single point with Bader charges (10 atoms, 6×6×6 k-mesh): 6 s on 4 vCPUs (AMD EPYC)."]}}